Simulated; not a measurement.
{"formula": "Mg4Pt2GaSi", "space_group": "P-6m2", "property": "relaxed structure and formation energy", "method": {"name": "r²SCAN", "program": "dft", "known_error": "On alloys and other crystals with few anions or none in our tests, it missed measured formation enthalpies by 0.05 eV per atom and volumes by 1.5% on average. Its competing phases and elements may have used one too. Put on one zero, their energies agreed within 0.13 meV per atom in nine of ten, but about one magnetic run in fifty ended in another state."}, "notes": ["A learned potential took the relaxation's first steps, and DFT finished it. No distortion of lower symmetry was looked for, except any that an order of spins or orbitals brings, so the crystal may be unstable against one.", "The values with spin–orbit coupling rest on a further run, with no atom moved. All the others leave it out.", "The hull is built from a list of measured and predicted phases of these elements, in the same method. Most of those were relaxed by a learned potential and then loosely by DFT, which in a few left the potential's cell as it was.", "In our tests the cohesive energies of 22 transition metals missed by 0.4 eV per atom on average, and a compound carries its elements' errors in proportion.", "The states at the Fermi level are averaged over about 0.1 eV.", "A label such as Mg1 counts that element's sites, in the structure's order.", "Our list of phases has no other structure of this formula, so none was compared."], "structure": {"cell": {"a": 4.313, "c": 8.58}, "sites": [["Mg", "2g", 0, 0, 0.3313], ["Mg", "2h", "1/3", "2/3", 0.1626], ["Pt", "1a", 0, 0, 0], ["Pt", "1d", "1/3", "2/3", 0.5], ["Ga", "1e", "2/3", "1/3", 0], ["Si", "1f", "2/3", "1/3", 0.5]], "relaxed_in": "r²SCAN", "before_relaxation": {"source": "a calculated one from the Open Quantum Materials Database", "space_group": "P-6m2", "cell": {"a": 4.347, "c": 8.591}, "sites": [["Mg", "2g", 0, 0, 0.3307], ["Mg", "2h", "1/3", "2/3", 0.164], ["Pt", "1a", 0, 0, 0], ["Pt", "1d", "1/3", "2/3", 0.5], ["Ga", "1e", "2/3", "1/3", 0], ["Si", "1f", "2/3", "1/3", 0.5]]}}, "values": {"formation_energy_eV_per_atom": -0.697, "energy_above_hull_meV_per_atom": 0, "cohesive_energy_eV_per_atom": 3.91, "band_gap_eV": 0.0, "states_at_fermi_level_per_eV_per_atom": 0.15, "unenhanced_sommerfeld_coefficient_mJ_per_K2_per_mol_of_atoms": 0.35, "density_g_per_cm3": 7.03, "volume_Å3_per_atom": 17.27, "magnetic_order": "none", "formation_energy_with_spin_orbit_eV_per_atom": -0.69, "band_gap_with_spin_orbit_eV": 0.0, "states_at_fermi_level_with_spin_orbit_per_eV_per_atom": 0.15, "dimensions_of_bonding": 3, "is_polar": false, "nearest_neighbours_Å": {"Pt–Ga": 2.49, "Pt–Si": 2.49, "Mg–Mg": 2.79, "Mg–Pt": 2.84}, "neighbours": {"Mg1": "4 Pt (1 at 2.84 and 3 at 2.88 Å), 3 Si at 2.88 Å and 4 Mg (3 at 2.88 and 1 at 2.89 Å)", "Mg2": "4 Mg (1 at 2.79 and 3 at 2.88 Å), 4 Pt (3 at 2.85 and 1 at 2.90 Å) and 3 Ga at 2.85 Å", "Pt1": "3 Ga at 2.49 Å and 8 Mg (2 at 2.84 and 6 at 2.85 Å)", "Pt2": "3 Si at 2.49 Å and 8 Mg (6 at 2.88 and 2 at 2.90 Å)", "Ga": "3 Pt at 2.49 Å and 6 Mg at 2.85 Å", "Si": "3 Pt at 2.49 Å and 6 Mg at 2.88 Å"}, "lowest_mixture_of_other_formulas": [{"formula": "Mg2PtGa", "space_group": "P6_3/mmc", "share_of_atoms": 0.5, "formation_energy_eV_per_atom": -0.709, "structure_is_from": "OQMD"}, {"formula": "Mg2PtSi", "space_group": "P6_3/mmc", "share_of_atoms": 0.5, "formation_energy_eV_per_atom": -0.663, "structure_is_from": "the Materials Project"}], "energy_above_that_mixture_meV_per_atom": -11}, "notes_on_the_results": {"notes": ["The formation energy is relative to hcp Mg, fcc Pt, α-Ga and diamond Si.", "The relaxed crystal is itself among the listed phases, one from OQMD.", "No moments survive from a start with parallel spins."]}, "run_times": {"relaxation_and_ground_state": ["The learned potential PET-MAD, first guess at the structure, which DFT may not use (8 atoms): 13 s on 4 vCPUs (Intel Xeon).", "r²SCAN single point, 4 runs (8 atoms): from 11 s (256 k-points, light settings) to 19 s (864 k-points) on 4 vCPUs (AMD EPYC), summing to 63 s.", "r²SCAN relaxation (8 atoms, 405 k-points, 5 steps): 16 s on 4 vCPUs (AMD EPYC).", "r²SCAN relaxation (8 atoms, 864 k-points, 5 steps): 16 s on 16 vCPUs (AMD EPYC).", "r²SCAN single point with band energies (8 atoms, 405 k-points, bands at 147 k-points): 38 s on 4 vCPUs (AMD EPYC).", "r²SCAN single point with density of states (8 atoms, 196 k-points, 1,568-point k-mesh for the density of states): 17 s on 4 vCPUs (AMD EPYC).", "r²SCAN+SOC single point with density of states (8 atoms, 196 k-points, 1,568-point k-mesh for the density of states): 22 s on 16 vCPUs (AMD EPYC).", "Together these used 20 vCPU-minutes."]}}